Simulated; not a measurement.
{"formula": "LaZrTaN3", "space_group": "P2_1/m", "property": "relaxed structure and formation energy", "method": {"name": "r²SCAN", "program": "dft", "known_error": "On compounds other than oxides and halides in our tests, it missed measured formation enthalpies by 0.06 eV per atom and volumes by 1.6% on average. Its competing phases and elements may have used any of our builds. Put on one zero, their energies agreed within 0.13 meV per atom in nine of ten, but about one magnetic run in fifty ended in another state."}, "notes": ["A learned potential took the relaxation's first steps, and DFT finished it. No distortion of lower symmetry was looked for, except any that an order of spins or orbitals brings, so the crystal may be unstable against one.", "The values with spin–orbit coupling rest on a further run, with no atom moved. All the others leave it out.", "The hull is built from a list of measured and predicted phases of these elements, in the same method. Most of those were relaxed by a learned potential and then loosely by DFT, which in a few left the potential's cell as it was.", "In our tests the cohesive energies of 22 transition metals missed by 0.4 eV per atom on average, and a compound carries its elements' errors in proportion.", "The states at the Fermi level are averaged over about 0.1 eV.", "A label such as N1 counts that element's sites, in the structure's order.", "Our list of phases has no other structure of this formula, so none was compared."], "structure": {"cell": {"a": 5.803, "b": 3.317, "c": 8.567, "beta": 103.71}, "sites": [["La", "2e", 0.1454, 0.25, 0.1904], ["Zr", "2e", 0.7322, 0.25, 0.4514], ["Ta", "2e", 0.3778, 0.25, 0.86], ["N", "2e", 0.0685, 0.25, 0.6567], ["N", "2e", 0.533, 0.25, 0.6523], ["N", "2e", 0.7321, 0.25, 0.0159]], "relaxed_in": "r²SCAN", "before_relaxation": {"source": "a calculated one from the Alexandria database", "space_group": "P2_1/m", "cell": {"a": 5.817, "b": 3.339, "c": 8.589, "beta": 103.37}, "sites": [["La", "2e", 0.1444, 0.25, 0.1902], ["Zr", "2e", 0.7327, 0.25, 0.4533], ["Ta", "2e", 0.377, 0.25, 0.8602], ["N", "2e", 0.0682, 0.25, 0.6588], ["N", "2e", 0.5345, 0.25, 0.6551], ["N", "2e", 0.7324, 0.25, 0.0169]]}}, "values": {"formation_energy_eV_per_atom": -1.61, "energy_above_hull_meV_per_atom": 54, "cohesive_energy_eV_per_atom": 6.93, "band_gap_eV": 0.0, "states_at_fermi_level_per_eV_per_atom": 0.29, "unenhanced_sommerfeld_coefficient_mJ_per_K2_per_mol_of_atoms": 0.68, "density_g_per_cm3": 9.39, "volume_Å3_per_atom": 13.35, "magnetic_order": "none", "formation_energy_with_spin_orbit_eV_per_atom": -1.608, "band_gap_with_spin_orbit_eV": 0.0, "states_at_fermi_level_with_spin_orbit_per_eV_per_atom": 0.29, "dimensions_of_bonding": 3, "is_polar": false, "nearest_neighbours_Å": {"Ta–N": 2.15, "Zr–N": 2.29, "La–N": 2.51}, "neighbours": {"La": "7 N at 2.51 to 2.64 Å, 4 La (2 at 3.32 and 2 at 3.69 Å), 5 Ta (2 at 3.34, 2 at 3.40 and 1 at 3.41 Å) and 4 Zr (2 at 3.41, 1 at 3.60 and 1 at 3.65 Å)", "Zr": "6 N (3 at 2.29, 1 at 2.30 and 2 at 2.34 Å), 2 Ta at 3.08 Å, 6 Zr (2 at 3.32, 2 at 3.43 and 2 at 3.45 Å) and 4 La (2 at 3.41, 1 at 3.60 and 1 at 3.65 Å) [ZrN₆ trigonal prism]", "Ta": "5 N (2 at 2.15, 1 at 2.17 and 2 at 2.18 Å), 4 Ta (2 at 2.98 and 2 at 3.32 Å), 2 Zr at 3.08 Å and 5 La (2 at 3.34, 2 at 3.40 and 1 at 3.41 Å) [distorted TaN₅ trigonal bipyramid]", "N1": "1 Ta at 2.18 Å, 3 Zr (1 at 2.30 and 2 at 2.34 Å) and 2 La at 2.60 Å", "N2": "1 Ta at 2.18 Å, 3 Zr at 2.29 Å and 2 La at 2.62 Å", "N3": "3 Ta (2 at 2.15 and 1 at 2.17 Å) and 3 La (1 at 2.51 and 2 at 2.64 Å)"}, "lowest_mixture_of_other_formulas": [{"formula": "La3Ta2N6", "space_group": "I4/mmm", "share_of_atoms": 0.458, "formation_energy_eV_per_atom": -1.643, "structure_is_from": "the Materials Project"}, {"formula": "ZrN", "space_group": "P6_3/mmc", "share_of_atoms": 0.25, "formation_energy_eV_per_atom": -1.953, "structure_is_from": "our own calculations"}, {"formula": "LaZrN2", "space_group": "R-3m", "share_of_atoms": 0.167, "formation_energy_eV_per_atom": -1.759, "structure_is_from": "Alexandria"}, {"formula": "Ta2N", "space_group": "P-31m", "share_of_atoms": 0.125, "formation_energy_eV_per_atom": -1.035, "structure_is_from": "the Materials Project"}], "energy_above_that_mixture_meV_per_atom": 54}, "notes_on_the_results": {"notes": ["Through its 7 N, La shares faces with 2 La, edges with 2 La, 4 Zr and 5 Ta, and corners with 4 Zr and 3 Ta. Through its 6 N, Zr shares edges with 4 La, 6 Zr and 2 Ta, and corners with 4 La and 2 Ta. Through its 5 N, Ta shares edges with 5 La, 2 Zr and 2 Ta, and corners with 3 La, 2 Zr and 2 Ta (Ta–N–Ta 101°).", "The formation energy is relative to double hcp La, ω-Zr (lower in r²SCAN than its usual form), bcc Ta and N₂ molecules.", "The ZrN in the mixture lies 16 meV per atom below a measured form, which is in space group Fm-3m (COD 1538058).", "No lower state came from starting with parallel or opposed spins.", "Its electrons could fill whole bands, but these overlap the next by at least 1.19 eV."]}, "run_times": {"relaxation_and_ground_state": ["The learned potential PET-MAD, first guess at the structure, which DFT may not use (12 atoms): 14 s on 4 vCPUs (AMD EPYC).", "r²SCAN single point, 4 runs (12 atoms): from 11 s (216 k-points, light settings) to 15 s (60 k-points, spin-polarised) on 4 vCPUs (AMD EPYC), summing to 52 s.", "r²SCAN single point, 9 runs: from 9 s (12 atoms, 192 k-points, spin-polarised, light settings) to 30 s (24 atoms, 108 k-points, spin-polarised, light settings) on 16 vCPUs (AMD EPYC), summing to 2.2 min.", "r²SCAN relaxation (12 atoms, 252 k-points, 7 steps): 15 s on 16 vCPUs (AMD EPYC).", "r²SCAN single point with band energies (12 atoms, 294 k-points, bands at 382 k-points): 16 s on 16 vCPUs (AMD EPYC).", "r²SCAN single point with density of states (12 atoms, 120 k-points, 960-point k-mesh for the density of states): 13 s on 16 vCPUs (AMD EPYC).", "r²SCAN+SOC single point with density of states (12 atoms, 120 k-points, 960-point k-mesh for the density of states): 40 s on 16 vCPUs (AMD EPYC).", "Together these used 61 vCPU-minutes."]}}